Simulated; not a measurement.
{"formula": "K2MnSe2", "space_group": "Ibam", "property": "electric field gradients and quadrupole couplings", "method": {"name": "r²SCAN+rVV10", "program": "dft", "known_error": "In our tests on 74 crystals, none a known magnet or with a U, 83 quadrupole couplings lay typically 10% from the measured ones, but small ones can be far off, and in four salts with nearly degenerate d orbitals Fe's Mössbauer splittings were mostly 1.6 to 3 times too large."}, "notes": ["The gradients are for atoms at rest. Vzz is the tensor's principal value of largest size. A coupling is the size of eQVzz/h, for the isotope's tabulated quadrupole moment Q (Stone, IAEA, INDC(NDS)-0833, 2021).", "The gradients are those of the magnetic state, whose order, uneven filling of the orbitals or slight distortion can give a site a gradient or an asymmetry that the structure's symmetry forbids. Where it makes a site's atoms differ, the largest is given. An NQR line leaves out the hyperfine field of that order, which would split it.", "The remaining notes are on the crystal's structure and ground state.", "Without a U, the gap in r²SCAN+rVV10 of a compound with moments on an open d shell can be several times too narrow.", "r²SCAN+rVV10 can choose the wrong magnetic order, or give one to a crystal that really has none."], "structure": {"cell": {"a": 7.065, "b": 13.13, "c": 6.327}, "sites": [["K", "8j", 0.1634, 0.3543, 0], ["Mn", "4a", 0, 0, 0.25], ["Se", "8j", 0.1981, 0.1061, 0]], "relaxed_in": "r²SCAN+rVV10", "starting_structure": "a measured one from the Crystallography Open Database"}, "values": {"sites": {"K": {"Vzz_1e21_V_per_m2": -1.02, "asymmetry": 0.0, "isotope": "39K", "quadrupole_coupling_size_MHz": 1.49, "highest_NQR_line_MHz": 0.745}, "Mn": {"Vzz_1e21_V_per_m2": -1.35, "asymmetry": 0.15, "Vzz_axis": "along c", "isotope": "55Mn", "quadrupole_coupling_size_MHz": 10.8, "highest_NQR_line_MHz": 3.22}, "Se": {"Vzz_1e21_V_per_m2": -6.46, "asymmetry": 0.41}}}, "ground_state": {"method": "r²SCAN+rVV10", "program": "dft", "energy_above_hull_meV_per_atom": 0, "magnetic_order": "antiferromagnetic"}, "notes_on_the_results": {"notes": ["By Löwdin's projections, Mn's d orbitals hold 5.45 electrons, and dxy + dx²−y² − (dxz + dyz)/2 − dz² is −0.01, with z along the axis of Vzz. These counts move charge from anions to cations, so they compare only between sites with like neighbours, and to about 0.03 electron. A positive imbalance makes Vzz more positive, but uneven p orbitals, which aren't counted, often outweigh it."]}, "run_times": {"this_property": ["r²SCAN+rVV10 single point with electric field gradients (10 atoms, 128 k-points, spin-polarised): 31 s on 16 vCPUs (AMD EPYC).", "r²SCAN+rVV10 single point (10 atoms, 128 k-points, spin-polarised): 35 s on 16 vCPUs (AMD EPYC).", "Together these used 18 vCPU-minutes."]}}